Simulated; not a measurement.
{"formula": "In2SbTe", "space_group": "P4/mmm", "property": "optical response and colour of a metal", "method": {"name": "r²SCAN+rVV10", "program": "dft", "known_error": "In our tests on 21 metals, its reflectance near 633 nm missed the measured one by 4 percentage points in the median, but by 19 to 28 in copper, TiN and AuAl₂, and in an earlier test by 38 in VN."}, "notes": ["The spectrum is that of independent particles, without local fields or spin–orbit coupling. The free electrons' damping isn't calculated, but taken as 0.1 eV. The transitions between bands are smeared by 0.1 eV, and their lifetimes, which would smooth peaks and dips, are left out.", "A reflectance is a flat surface's at normal incidence, and the colour is that of its mirror reflection in daylight. They and ε are means over polarisations. The film is free-standing and has that mean ε, and the sunlight is AM1.5G. The sphere is far smaller than the wavelength, and a value for a range is a mean over photon energy.", "The lowest plasmon is taken as the first energy at which ε₁ rises through zero with an ε₂ under 2, or under 5 if that zero is sharp. The strongest peak of energy loss can lie far higher. Over 8 eV ε₁ often grazes zero, so the plasmon can be many eV wide, and another zero could have counted. Its energy hasn't been tested against measurement."], "values": {"unscreened_plasma_energy_of_free_electrons_eV": 6.02, "least_unscreened_plasma_energy_over_polarisations_eV": 5.85, "polarisation_of_plasmon_and_onset": "none, as they are those of the mean ε", "lowest_plasmon_eV": 13.88, "interband_onset_eV": null, "reflectance_percent": {"450 nm": 62, "550 nm": 63, "633 nm": 57, "650 nm": 56}, "permittivity_at_633_nm": {"ε1": 9.3, "ε2": 31}, "interband_ε2": {"0.5 eV": 9.2, "0.75 eV": 8.5, "1 eV": 13, "1.25 eV": 10, "1.5 eV": 14, "2 eV": 32, "3 eV": 17, "5 eV": 5.2}, "colour_CIELAB": {"L*": 83, "a*": -3, "b*": -1, "C*": 3}, "sunlight_absorbed_by_an_opaque_piece_percent": 39, "daylight_through_a_10_nm_film_percent": 13, "width_of_hyperbolic_range_eV": 0.0, "absorption_of_a_small_sphere_in_water_um2_per_um3": {"400 to 700 nm": 11, "700 to 1350 nm": 6.7}, "mean_interband_ε2_from_800_to_2500_nm": 11}, "structure": {"cell": {"a": 4.324, "c": 6.1}, "sites": [["In", "1a", 0, 0, 0], ["In", "1d", 0.5, 0.5, 0.5], ["Sb", "1b", 0, 0, 0.5], ["Te", "1c", 0.5, 0.5, 0]], "relaxed_in": "r²SCAN+rVV10", "starting_structure": "a calculated one from the Alexandria database"}, "ground_state": {"method": "r²SCAN+rVV10", "program": "dft", "energy_above_hull_meV_per_atom": 67, "magnetic_order": "none"}, "notes_on_the_results": {"notes": ["The free electrons' plasma energy is 6.02 eV (6.1 across c and 5.8 along c). The mean ε₁ first rises through zero at 1.29 eV, but with an ε₂ of 12 that is too damped to count as a plasmon. The lowest zero that is sharp, or has little loss, is the plasmon at 13.88 eV.", "Up to 8 eV, the mean ε₂ of the transitions between bands has local peaks of 34 at 2.1 eV and 5.0 at 6.2 eV. It is already over 1 at 0.3 eV, the lowest energy that is looked at, so no onset is given. A clear window, in which it stays under 1 just above the plasmon, is looked for only where the plasmon lies under 5 eV.", "At 633 nm, depending on the polarisation, it reflects 56% across c and 59% along c, a contrast of 3 points.", "Between 0.5 and 5 eV, a small sphere of it in water absorbs with its most prominent peak at 1.30 eV, where its cross-section for each volume is 10 μm² per μm³ and ε is −2.5 + 12i for the polarisation that absorbs most. By 5 eV that cross-section has risen further, to 104. The sphere's plasmon needs ε₁ near −3.5 and a small ε₂.", "From 1.16 eV to 1.34 eV, ε₁ is negative for one polarisation and positive for another, and that is the widest of several such stretches. But to count as hyperbolic it has to be larger in size than ε₂ in both, and no such range is 0.05 eV wide. Within that stretch it comes nearest at 1.26 eV, where ε is −4.8 + 12i across c and 4.6 + 11i along c."]}, "run_times": {"this_property": ["r²SCAN+rVV10 single point with independent-particle optics (4 atoms, 490 k-points, 32 empty bands): 7.8 min on 4 vCPUs (AMD EPYC)."]}}